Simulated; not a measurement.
{"formula": "Ni2P2O7", "space_group": "P2_1/c", "property": "band gap", "method": {"name": "HSE06, without phonons or spin–orbit coupling", "program": "dft", "known_error": "In our tests on 44 magnetic insulators of 3d metals, HSE06 missed the measured gap, mostly an edge of absorption, by 0.7 eV on average, and was usually too wide."}, "notes": ["The least direct gap is taken within one spin.", "Excitations within a partly filled d shell can absorb light far below this gap.", "Coordinates of k are in the reciprocal axes of the conventional cell.", "The remaining notes are on the crystal's structure and ground state.", "r²SCAN+U can choose the wrong magnetic order, or give one to a crystal that really has none."], "caution": "The crystal's structure or ground state is in some doubt; see the notes after the results.", "values": {"band_gap_eV": 4.97, "gap_type": "between opposite spins", "valence_top_at": "zone-boundary point k = (0.5, 0, 0)", "conduction_bottom_at": "zone-boundary point k = (0.5, 0, −0.5)", "least_direct_gap_eV": 5.03, "least_direct_gap_at": "zone-boundary point k = (0.5, 0, 0)", "sizes_of_the_largest_moments_within_atomic_spheres_μB": {"Ni": 1.75}}, "structure": {"cell": {"a": 6.947, "b": 8.281, "c": 8.991, "beta": 113.72}, "sites": [["Ni", "4e", 0.1937, 0.0589, 0.322], ["Ni", "4e", 0.2696, 0.0744, 0.8911], ["P", "4e", 0.0297, 0.7251, 0.9659], ["P", "4e", 0.4395, 0.7294, 0.2563], ["O", "4e", 0.0243, 0.0883, 0.6581], ["O", "4e", 0.0523, 0.6116, 0.396], ["O", "4e", 0.1217, 0.2357, 0.4495], ["O", "4e", 0.2499, 0.6666, 0.0956], ["O", "4e", 0.3784, 0.2383, 0.2981], ["O", "4e", 0.3824, 0.6122, 0.8073], ["O", "4e", 0.4766, 0.5942, 0.3802]], "relaxed_in": "r²SCAN+U (U = 2.4 eV on Ni)", "starting_structure": "a calculated one from the Materials Project"}, "ground_state": {"method": "r²SCAN+U", "program": "dft", "energy_above_hull_meV_per_atom": 0, "band_gap_eV": 3.73, "magnetic_order": "ferrimagnetic", "kind_of_order_is_decided_in_this_method": false}, "notes_on_the_results": {"notes": ["The valence top is in the majority spin, and the conduction bottom in the other.", "The remaining notes are on the crystal's structure and ground state.", "The magnetic order is undecided, since the lowest states are too close to rank with confidence."]}, "run_times": {"this_property": ["HSE06 single point with band energies (44 atoms, 20 k-points, bands at 7 k-points, spin-polarised): 3.4 min on 32 vCPUs (AMD EPYC)."]}}